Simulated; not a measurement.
{"formula": "InTe", "space_group": "Fm-3m", "property": "relaxed structure and ground state", "method": {"name": "B3LYP", "program": "dft", "in_general": "The crystal is relaxed with density functional theory in a plane-wave PAW code, using B3LYP, a hybrid functional that was fitted to molecules, with a fifth of exact exchange, with spin. DFT starts from a learned potential's guess (PET-MAD or PET-OMat) where that lies near the starting structure, and from the starting structure too where the guess goes far. A few collinear magnetic orders are tried wherever a moment survives, and the relaxation keeps the starting symmetry unless such an order lowers it. All this is at 0 K, for perfectly ordered crystals, without zero-point energy, spin–orbit coupling, a Hubbard U or long-range dispersion forces. Here r²SCAN relaxes each crystal first and searches its magnetic orders. B3LYP then relaxes it again on a coarser k-mesh, and its energy is corrected to the usual mesh by the change that r²SCAN shows between the two. In HSE06, where we tested it, that leaves an error of about 2 meV per atom in an insulator, and up to 20 in a metal. Where both functionals give a crystal no moments and a gap of over 0.15 eV, and r²SCAN shows that the coarser mesh displaces its structure, that is corrected in the same way."}, "notes": ["B3LYP began from r²SCAN's result, and ran on a coarser k-mesh. Its energy is corrected to the usual mesh by the change that r²SCAN shows between the two, which in a metal leaves it uncertain by 5 to 20 meV per atom."], "structure": {"cell": {"a": 6.39}, "sites": [["In", "4a", 0, 0, 0], ["Te", "4b", 0.5, 0.5, 0.5]], "relaxed_in": "B3LYP", "starting_structure": "a measured one from the Crystallography Open Database", "before_relaxation": {"space_group": "Fm-3m", "cell": {"a": 6.16}, "sites": [["In", "4a", 0, 0, 0], ["Te", "4b", 0.5, 0.5, 0.5]]}}, "values": {"volume_Å3_per_atom": 32.62, "density_g_per_cm3": 6.17, "formation_energy_eV_per_atom": -0.329, "band_gap_eV": 0.0, "magnetic_order": "none"}, "measured": ["Measured at an unlisted temperature: a = 6.160 Å (Science 147, 1569, 1965; COD 1539306). That crystal was made under high pressure. The relaxed volume is 11.6% larger."], "notes_on_the_results": {"notes": ["Relaxed InTe: space group Fm-3m, 2 atoms in the primitive cell, 32.62 Å³ per atom, 6.17 g/cm³", "Neighbours: In has 6 Te at 3.20 Å [InTe₆ octahedron]. Te has 6 In at 3.20 Å.", "Formation energy: −0.329 eV per atom, from tetragonal In (space group I4/mmm) and trigonal Te (space group P3_121).", "Magnetism: no moments.", "r²SCAN had relaxed the crystal to 30.23 Å³ per atom.", "Band gap (B3LYP): none, so it is a metal."]}, "run_times": {"this_calculation": ["r²SCAN single point, 5 runs (2 atoms): from 3 s (5×5×5 k-mesh, spin-polarised) to 5 s (15×15×15 k-mesh) on 4 vCPUs (AMD EPYC), summing to 21 s.", "r²SCAN relaxation, 3 runs (2 atoms, 4 steps): from 7 s to 10 s (both of those: 12×12×12 k-mesh, spin-polarised) on 4 vCPUs, summing to 24 s.", "B3LYP relaxation (2 atoms, 9×9×9 k-mesh, 4 steps): 86 s on 16 vCPUs (Intel Xeon).", "Together these used 26 vCPU-minutes."]}}